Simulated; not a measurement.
{"formula": "FeCrTeO6", "space_group": "P4_2nm", "property": "band gap", "method": {"name": "HSE06, without phonons or spin–orbit coupling, but for the values that name the coupling", "program": "dft", "known_error": "In our tests on 44 magnetic insulators of 3d metals, HSE06 missed the measured gap, mostly an edge of absorption, by 0.7 eV on average, and was usually too wide."}, "notes": ["Excitations within a partly filled d shell can absorb light far below this gap.", "That is with the moments along c, and is only an estimate, since a magnet's band edges may be other states in the two methods.", "The remaining notes are on the crystal's structure and ground state.", "r²SCAN+U can choose the wrong magnetic order, or give one to a crystal that really has none."], "structure": {"cell": {"a": 4.592, "c": 9.066}, "sites": [["Fe", "2a", 0, 0, 0], ["Cr", "2a", 0, 0, 0.3295], ["Te", "2a", 0, 0, 0.6645], ["O", "4c", 0.1942, 0.1942, 0.8248], ["O", "4c", 0.202, 0.202, 0.1652], ["O", "4c", 0.1902, 0.1902, 0.5011]], "relaxed_in": "r²SCAN+U (U = 2.5 eV on Fe and 1 eV on Cr)", "starting_structure": "a calculated one from the Materials Project"}, "values": {"band_gap_eV": 2.84, "gap_type": "direct", "valence_top_at": "A", "conduction_bottom_at": "A", "least_direct_gap_eV": 2.84, "band_gap_with_spin_orbit_eV": 2.84, "sizes_of_the_largest_moments_within_atomic_spheres_μB": {"Fe": 4.06, "Cr": 2.44}}, "ground_state": {"method": "r²SCAN+U", "program": "dft", "energy_above_hull_meV_per_atom": 2, "band_gap_eV": 1.67, "band_gap_with_spin_orbit_eV": 1.67, "magnetic_order": "ferrimagnetic"}, "notes_on_the_results": {"notes": ["Both edges belong to the minority spin.", "Spin–orbit coupling doesn't change the gap in r²SCAN+U on this structure, and so is taken not to change HSE06's."]}, "run_times": {"this_property": ["HSE06 single point with band energies (18 atoms, 75 k-points, bands at 6 k-points, spin-polarised): 48 s on 16 vCPUs (AMD EPYC)."]}}